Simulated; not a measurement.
{"series": "Ions by the loss of X from MoCl4X, in the gas", "what_changes": "the ligand X", "about": "These values are gathered from the members' own records, and the series may have further members that aren't given here. A pair of members is compared in the methods that have both. The methods disagree on it if two put it in opposite orders, each by more than any stated margin, and it's otherwise too close to tell if one is within that margin. Signs are counted likewise. A percentage is null where the mean size is within the margin. Agreement between methods doesn't show that they're right.", "quantities": [{"quantity": "the threshold at 0 K of dissociative attachment, with the electron on what is lost, in eV", "methods_and_checks": ["A threshold is the least energy that an electron has to bring for the parts at rest, with no barrier or resonance calculated, and a negative one means that the step gives out energy. Single points in PySCF, in a triple-zeta basis with diffuse functions (quadruple zeta for CCSD(T)), on ωB97X-D3(BJ) structures, with a shared spin–orbit shift and, unless the value is vertical, zero-point energy. A member may never have been made. Each ion has the lowest form that any start reached. Other isomers weren't searched for, and may lie lower. Thresholds of attachment aren't checked against measurements."], "members": [{"member": "e⁻ + MoHCl4 → MoCl4 + H⁻ (X = H)", "ωB97M-V": 0.47, "PBE0-D3(BJ)": 0.65, "r²SCAN-D4": 0.69, "B2GP-PLYP-D3(BJ)": 0.78, "CCSD(T)": 0.62}, {"member": "e⁻ + MoMeCl4 → MoCl4 + CH3⁻ (X = Me)", "ωB97M-V": 0.86, "PBE0-D3(BJ)": 1.03, "r²SCAN-D4": 1.08, "B2GP-PLYP-D3(BJ)": 1.12, "CCSD(T)": 1.0}, {"member": "e⁻ + MoEtCl4 → MoCl4 + C2H5⁻ (X = Et)", "ωB97M-V": 1.12, "PBE0-D3(BJ)": 1.29, "r²SCAN-D4": 1.31, "B2GP-PLYP-D3(BJ)": 1.41, "CCSD(T)": 1.3}, {"member": "e⁻ + MoFCl4 → MoCl4 + F⁻ (X = F)", "ωB97M-V": -0.13, "PBE0-D3(BJ)": 0.01, "r²SCAN-D4": 0.29, "B2GP-PLYP-D3(BJ)": 0.02, "CCSD(T)": -0.02}, {"member": "e⁻ + MoCl5 → MoCl4 + Cl⁻ (X = Cl)", "ωB97M-V": -1.91, "PBE0-D3(BJ)": -1.67, "r²SCAN-D4": -1.49, "B2GP-PLYP-D3(BJ)": -1.49, "CCSD(T)": -1.67}, {"member": "e⁻ + MoCl4Br → MoCl4 + Br⁻ (X = Br)", "ωB97M-V": -2.23, "PBE0-D3(BJ)": -1.97, "r²SCAN-D4": -1.82, "B2GP-PLYP-D3(BJ)": -1.73, "CCSD(T)": -1.99}, {"member": "e⁻ + MoCl4I → MoCl4 + I⁻ (X = I)", "ωB97M-V": -2.58, "PBE0-D3(BJ)": -2.28, "r²SCAN-D4": -2.16, "B2GP-PLYP-D3(BJ)": -1.93, "CCSD(T)": -2.3}, {"member": "e⁻ + MoCl4(NH2) → MoCl4 + NH2⁻ (X = NH2, amido)", "ωB97M-V": 1.37, "PBE0-D3(BJ)": 1.57, "r²SCAN-D4": 1.67, "B2GP-PLYP-D3(BJ)": 1.65, "CCSD(T)": 1.53}, {"member": "e⁻ + MoCl4(NMe2) → MoCl4 + NMe2⁻ (X = NMe2, dimethylamido)", "note": "In the reference determinant of B2GP-PLYP-D3(BJ), MoCl4(NMe2) is a mixture of spins (⟨S²⟩ is 1.00, against 0.75 for a pure doublet), which makes B2GP-PLYP-D3(BJ) less sure.", "ωB97M-V": 1.17, "PBE0-D3(BJ)": 1.32, "r²SCAN-D4": 1.39, "B2GP-PLYP-D3(BJ)": 1.42}, {"member": "e⁻ + MoCl4(NEtMe) → MoCl4 + NEtMe⁻ (X = NEtMe, ethylmethylamido)", "ωB97M-V": 1.14, "PBE0-D3(BJ)": 1.26, "r²SCAN-D4": 1.28, "B2GP-PLYP-D3(BJ)": 1.55}, {"member": "e⁻ + MoCl4(NEt2) → MoCl4 + NEt2⁻ (X = NEt2, diethylamido)", "ωB97M-V": 1.09, "PBE0-D3(BJ)": 1.22, "r²SCAN-D4": 1.21, "B2GP-PLYP-D3(BJ)": 1.52}, {"member": "e⁻ + MoCl4(OH) → MoCl4 + OH⁻ (X = OH, hydroxo)", "ωB97M-V": 0.69, "PBE0-D3(BJ)": 0.85, "r²SCAN-D4": 1.04, "B2GP-PLYP-D3(BJ)": 0.88, "CCSD(T)": 0.79}, {"member": "e⁻ + MoCl4(OMe) → MoCl4 + OCH3⁻ (X = OMe, methoxo)", "ωB97M-V": 0.65, "PBE0-D3(BJ)": 0.74, "r²SCAN-D4": 0.88, "B2GP-PLYP-D3(BJ)": 0.98, "CCSD(T)": 0.87}, {"member": "e⁻ + MoCl4(OEt) → MoCl4 + OEt⁻ (X = OEt, ethoxo)", "ωB97M-V": 0.62, "PBE0-D3(BJ)": 0.7, "r²SCAN-D4": 0.82, "B2GP-PLYP-D3(BJ)": 0.95}, {"member": "e⁻ + MoCl4(OiPr) → MoCl4 + OiPr⁻ (X = OiPr, isopropoxo)", "ωB97M-V": 0.6, "PBE0-D3(BJ)": 0.7, "r²SCAN-D4": 0.8, "B2GP-PLYP-D3(BJ)": 0.95}, {"member": "e⁻ + MoCl4(OtBu) → MoCl4 + OtBu⁻ (X = OtBu, tert-butoxo)", "ωB97M-V": 0.64, "PBE0-D3(BJ)": 0.74, "r²SCAN-D4": 0.8, "B2GP-PLYP-D3(BJ)": 1.0}], "agreement": {"margin": 0.05, "all methods": {"on_each_member's_sign": {"agree": 15, "disagree": 1}, "on_each_pair's_order": {"agree": 101, "disagree": 7, "too_close_to_tell": 12}}, "PBE0-D3(BJ) against ωB97M-V": {"on_each_member's_sign": {"agree": 15, "disagree": 0, "too_close_to_tell": 1}, "on_each_pair's_order": {"agree": 105, "disagree": 0, "too_close_to_tell": 15}, "mean_difference": 0.162, "mean_absolute_difference_as_percent_of_the_mean_size": 15.0, "mean_absolute_difference_in_changes_between_members_as_percent_of_their_mean_size": 5.6}, "r²SCAN-D4 against ωB97M-V": {"on_each_member's_sign": {"agree": 15, "disagree": 1}, "on_each_pair's_order": {"agree": 106, "disagree": 0, "too_close_to_tell": 14}, "mean_difference": 0.264, "mean_absolute_difference_as_percent_of_the_mean_size": 24.4, "mean_absolute_difference_in_changes_between_members_as_percent_of_their_mean_size": 9.4}, "B2GP-PLYP-D3(BJ) against ωB97M-V": {"on_each_member's_sign": {"agree": 15, "disagree": 0, "too_close_to_tell": 1}, "on_each_pair's_order": {"agree": 104, "disagree": 3, "too_close_to_tell": 13}, "mean_difference": 0.344, "mean_absolute_difference_as_percent_of_the_mean_size": 31.9, "mean_absolute_difference_in_changes_between_members_as_percent_of_their_mean_size": 10.6}, "CCSD(T) against ωB97M-V": {"on_each_member's_sign": {"agree": 9, "disagree": 0, "too_close_to_tell": 1}, "on_each_pair's_order": {"agree": 44, "disagree": 0, "too_close_to_tell": 1}, "mean_difference": 0.182, "mean_absolute_difference_as_percent_of_the_mean_size": 15.2, "mean_absolute_difference_in_changes_between_members_as_percent_of_their_mean_size": 4.3}}}, {"quantity": "the threshold at 0 K of dissociative ionisation, in eV", "methods_and_checks": ["A threshold is the least energy that an electron has to bring for the parts at rest, with no barrier or resonance calculated, and a negative one means that the step gives out energy. Single points in PySCF, in a triple-zeta basis with diffuse functions (quadruple zeta for CCSD(T)), on ωB97X-D3(BJ) structures, with a shared spin–orbit shift and, unless the value is vertical, zero-point energy. A member may never have been made. Each ion has the lowest form that any start reached. Other isomers weren't searched for, and may lie lower. The check that follows covers only the members that are marked as within it. On 16 measured thresholds of dissociative ionisation (of halomethanes, three hydrides and three carbonyls), ωB97M-V is off by a mean of 0.25 eV (2.1%), which passes the limit of 3% that was set beforehand, as do its trends."], "members": [{"member": "e⁻ + MoHCl4 → MoCl4⁺ + H + 2 e⁻ (X = H)", "ωB97M-V": 10.21, "PBE0-D3(BJ)": 10.03, "r²SCAN-D4": 9.98, "B2GP-PLYP-D3(BJ)": 9.9, "CCSD(T)": 10.14}, {"member": "e⁻ + MoMeCl4 → MoCl4⁺ + CH3 + 2 e⁻ (X = Me)", "ωB97M-V": 9.89, "PBE0-D3(BJ)": 9.76, "r²SCAN-D4": 9.57, "B2GP-PLYP-D3(BJ)": 9.68, "CCSD(T)": 9.84}, {"member": "e⁻ + MoEtCl4 → MoCl4⁺ + C2H5 + 2 e⁻ (X = Et)", "ωB97M-V": 9.85, "PBE0-D3(BJ)": 9.71, "r²SCAN-D4": 9.49, "B2GP-PLYP-D3(BJ)": 9.67, "CCSD(T)": 9.87}, {"member": "e⁻ + MoFCl4 → MoCl4⁺ + F + 2 e⁻ (X = F)", "ωB97M-V": 12.18, "PBE0-D3(BJ)": 12.03, "r²SCAN-D4": 12.2, "B2GP-PLYP-D3(BJ)": 11.98, "CCSD(T)": 12.12}, {"member": "e⁻ + MoCl5 → MoCl4⁺ + Cl + 2 e⁻ (X = Cl)", "ωB97M-V": 10.65, "PBE0-D3(BJ)": 10.66, "r²SCAN-D4": 10.69, "B2GP-PLYP-D3(BJ)": 10.62, "CCSD(T)": 10.65}, {"member": "e⁻ + MoCl4Br → MoCl4⁺ + Br + 2 e⁻ (X = Br)", "ωB97M-V": 9.97, "PBE0-D3(BJ)": 10.09, "r²SCAN-D4": 10.12, "B2GP-PLYP-D3(BJ)": 10.11, "CCSD(T)": 10.06}, {"member": "e⁻ + MoCl4I → MoCl4⁺ + I + 2 e⁻ (X = I)", "ωB97M-V": 9.32, "PBE0-D3(BJ)": 9.49, "r²SCAN-D4": 9.45, "B2GP-PLYP-D3(BJ)": 9.59, "CCSD(T)": 9.44}, {"member": "e⁻ + MoCl4(NH2) → MoCl4⁺ + NH2 + 2 e⁻ (X = NH2, amido)", "ωB97M-V": 11.01, "PBE0-D3(BJ)": 10.91, "r²SCAN-D4": 10.82, "B2GP-PLYP-D3(BJ)": 10.9, "CCSD(T)": 11.04}, {"member": "e⁻ + MoCl4(NMe2) → MoCl4⁺ + NMe2 + 2 e⁻ (X = NMe2, dimethylamido)", "note": "In the reference determinant of B2GP-PLYP-D3(BJ), MoCl4(NMe2) is a mixture of spins (⟨S²⟩ is 1.00, against 0.75 for a pure doublet), which makes B2GP-PLYP-D3(BJ) less sure.", "ωB97M-V": 10.61, "PBE0-D3(BJ)": 10.52, "r²SCAN-D4": 10.4, "B2GP-PLYP-D3(BJ)": 10.49}, {"member": "e⁻ + MoCl4(NEtMe) → MoCl4⁺ + NEtMe + 2 e⁻ (X = NEtMe, ethylmethylamido)", "ωB97M-V": 10.68, "PBE0-D3(BJ)": 10.56, "r²SCAN-D4": 10.39, "B2GP-PLYP-D3(BJ)": 10.73}, {"member": "e⁻ + MoCl4(NEt2) → MoCl4⁺ + NEt2 + 2 e⁻ (X = NEt2, diethylamido)", "ωB97M-V": 10.72, "PBE0-D3(BJ)": 10.6, "r²SCAN-D4": 10.42, "B2GP-PLYP-D3(BJ)": 10.8}, {"member": "e⁻ + MoCl4(OH) → MoCl4⁺ + OH + 2 e⁻ (X = OH, hydroxo)", "ωB97M-V": 11.36, "PBE0-D3(BJ)": 11.23, "r²SCAN-D4": 11.27, "B2GP-PLYP-D3(BJ)": 11.22, "CCSD(T)": 11.36}, {"member": "e⁻ + MoCl4(OMe) → MoCl4⁺ + OCH3 + 2 e⁻ (X = OMe, methoxo)", "ωB97M-V": 11.08, "PBE0-D3(BJ)": 10.92, "r²SCAN-D4": 10.89, "B2GP-PLYP-D3(BJ)": 11.09, "CCSD(T)": 11.21}, {"member": "e⁻ + MoCl4(OEt) → MoCl4⁺ + OEt + 2 e⁻ (X = OEt, ethoxo)", "note": "OEt keeps 1 imaginary mode, of up to 64i cm⁻¹, which pushing the atoms that way didn't remove.", "ωB97M-V": 11.14, "PBE0-D3(BJ)": 10.97, "r²SCAN-D4": 10.93, "B2GP-PLYP-D3(BJ)": 11.17}, {"member": "e⁻ + MoCl4(OiPr) → MoCl4⁺ + OiPr + 2 e⁻ (X = OiPr, isopropoxo)", "ωB97M-V": 11.3, "PBE0-D3(BJ)": 11.13, "r²SCAN-D4": 11.08, "B2GP-PLYP-D3(BJ)": 11.34}, {"member": "e⁻ + MoCl4(OtBu) → MoCl4⁺ + OtBu + 2 e⁻ (X = OtBu, tert-butoxo)", "ωB97M-V": 11.39, "PBE0-D3(BJ)": 11.2, "r²SCAN-D4": 11.12, "B2GP-PLYP-D3(BJ)": 11.43}], "agreement": {"margin": 0.05, "all methods": {"on_each_member's_sign": {"agree": 16, "disagree": 0}, "on_each_pair's_order": {"agree": 105, "disagree": 5, "too_close_to_tell": 10}}, "PBE0-D3(BJ) against ωB97M-V": {"on_each_member's_sign": {"agree": 16, "disagree": 0}, "on_each_pair's_order": {"agree": 110, "disagree": 2, "too_close_to_tell": 8}, "mean_difference": -0.0969, "mean_absolute_difference_as_percent_of_the_mean_size": 1.3, "mean_absolute_difference_in_changes_between_members_as_percent_of_their_mean_size": 12.5}, "r²SCAN-D4 against ωB97M-V": {"on_each_member's_sign": {"agree": 16, "disagree": 0}, "on_each_pair's_order": {"agree": 108, "disagree": 2, "too_close_to_tell": 10}, "mean_difference": -0.159, "mean_absolute_difference_as_percent_of_the_mean_size": 1.9, "mean_absolute_difference_in_changes_between_members_as_percent_of_their_mean_size": 21.4}, "B2GP-PLYP-D3(BJ) against ωB97M-V": {"on_each_member's_sign": {"agree": 16, "disagree": 0}, "on_each_pair's_order": {"agree": 112, "disagree": 2, "too_close_to_tell": 6}, "mean_difference": -0.04, "mean_absolute_difference_as_percent_of_the_mean_size": 1.1, "mean_absolute_difference_in_changes_between_members_as_percent_of_their_mean_size": 20.7}, "CCSD(T) against ωB97M-V": {"on_each_member's_sign": {"agree": 10, "disagree": 0}, "on_each_pair's_order": {"agree": 44, "disagree": 0, "too_close_to_tell": 1}, "mean_difference": 0.021, "mean_absolute_difference_as_percent_of_the_mean_size": 0.5, "mean_absolute_difference_in_changes_between_members_as_percent_of_their_mean_size": 8.4}}}, {"quantity": "the threshold at 0 K of dissociative attachment, with the electron on what remains, in eV", "methods_and_checks": ["A threshold is the least energy that an electron has to bring for the parts at rest, with no barrier or resonance calculated, and a negative one means that the step gives out energy. Single points in PySCF, in a triple-zeta basis with diffuse functions (quadruple zeta for CCSD(T)), on ωB97X-D3(BJ) structures, with a shared spin–orbit shift and, unless the value is vertical, zero-point energy. A member may never have been made. Each ion has the lowest form that any start reached. Other isomers weren't searched for, and may lie lower. Thresholds of attachment aren't checked against measurements."], "members": [{"member": "e⁻ + MoHCl4 → MoCl4⁻ + H (X = H)", "ωB97M-V": -1.69, "PBE0-D3(BJ)": -1.47, "r²SCAN-D4": -1.14, "B2GP-PLYP-D3(BJ)": -1.38, "CCSD(T)": -1.49}, {"member": "e⁻ + MoMeCl4 → MoCl4⁻ + CH3 (X = Me)", "note": "CCSD(T) is unsure, since its triples move it by 0.70 eV for this value.", "ωB97M-V": -2.01, "PBE0-D3(BJ)": -1.73, "r²SCAN-D4": -1.55, "B2GP-PLYP-D3(BJ)": -1.59, "CCSD(T)": -1.78}, {"member": "e⁻ + MoEtCl4 → MoCl4⁻ + C2H5 (X = Et)", "note": "CCSD(T) is unsure, since its triples move it by 0.73 eV for this value.", "ωB97M-V": -2.04, "PBE0-D3(BJ)": -1.79, "r²SCAN-D4": -1.63, "B2GP-PLYP-D3(BJ)": -1.6, "CCSD(T)": -1.76}, {"member": "e⁻ + MoFCl4 → MoCl4⁻ + F (X = F)", "note": "CCSD(T) is unsure, since its triples move it by 0.83 eV for this value.", "ωB97M-V": 0.28, "PBE0-D3(BJ)": 0.54, "r²SCAN-D4": 1.08, "B2GP-PLYP-D3(BJ)": 0.71, "CCSD(T)": 0.49}, {"member": "e⁻ + MoCl5 → MoCl4⁻ + Cl (X = Cl)", "note": "CCSD(T) is unsure, since its triples move it by 0.87 eV for this value.", "ωB97M-V": -1.24, "PBE0-D3(BJ)": -0.84, "r²SCAN-D4": -0.43, "B2GP-PLYP-D3(BJ)": -0.65, "CCSD(T)": -0.98}, {"member": "e⁻ + MoCl4Br → MoCl4⁻ + Br (X = Br)", "note": "ωB97M-V is 0.36 eV from CCSD(T) for this value, so the main value is unsure. CCSD(T) is unsure, since its triples move it by 0.88 eV for this value.", "ωB97M-V": -1.93, "PBE0-D3(BJ)": -1.41, "r²SCAN-D4": -1.0, "B2GP-PLYP-D3(BJ)": -1.16, "CCSD(T)": -1.56}, {"member": "e⁻ + MoCl4I → MoCl4⁻ + I (X = I)", "note": "ωB97M-V is 0.39 eV from CCSD(T) for this value, so the main value is unsure. CCSD(T) is unsure, since its triples move it by 0.91 eV for this value.", "ωB97M-V": -2.58, "PBE0-D3(BJ)": -2.0, "r²SCAN-D4": -1.66, "B2GP-PLYP-D3(BJ)": -1.68, "CCSD(T)": -2.19}, {"member": "e⁻ + MoCl4(NH2) → MoCl4⁻ + NH2 (X = NH2, amido)", "note": "CCSD(T) is unsure, since its triples move it by 0.78 eV for this value.", "ωB97M-V": -0.88, "PBE0-D3(BJ)": -0.58, "r²SCAN-D4": -0.3, "B2GP-PLYP-D3(BJ)": -0.37, "CCSD(T)": -0.58}, {"member": "e⁻ + MoCl4(NMe2) → MoCl4⁻ + NMe2 (X = NMe2, dimethylamido)", "note": "ωB97M-V lies 0.31 eV outside the other functionals' range for this value, so the main value is unsure. In smaller compounds of transition metals where it did so, CCSD(T) usually lay towards the others. In the reference determinant of B2GP-PLYP-D3(BJ), MoCl4(NMe2) is a mixture of spins (⟨S²⟩ is 1.00, against 0.75 for a pure doublet), which makes B2GP-PLYP-D3(BJ) less sure.", "ωB97M-V": -1.29, "PBE0-D3(BJ)": -0.98, "r²SCAN-D4": -0.72, "B2GP-PLYP-D3(BJ)": -0.79}, {"member": "e⁻ + MoCl4(NEtMe) → MoCl4⁻ + NEtMe (X = NEtMe, ethylmethylamido)", "ωB97M-V": -1.22, "PBE0-D3(BJ)": -0.94, "r²SCAN-D4": -0.72, "B2GP-PLYP-D3(BJ)": -0.55}, {"member": "e⁻ + MoCl4(NEt2) → MoCl4⁻ + NEt2 (X = NEt2, diethylamido)", "ωB97M-V": -1.17, "PBE0-D3(BJ)": -0.89, "r²SCAN-D4": -0.7, "B2GP-PLYP-D3(BJ)": -0.48}, {"member": "e⁻ + MoCl4(OH) → MoCl4⁻ + OH (X = OH, hydroxo)", "note": "CCSD(T) is unsure, since its triples move it by 0.81 eV for this value.", "ωB97M-V": -0.53, "PBE0-D3(BJ)": -0.26, "r²SCAN-D4": 0.15, "B2GP-PLYP-D3(BJ)": -0.05, "CCSD(T)": -0.26}, {"member": "e⁻ + MoCl4(OMe) → MoCl4⁻ + OCH3 (X = OMe, methoxo)", "note": "ωB97M-V is 0.40 eV from CCSD(T) for this value, so the main value is unsure. CCSD(T) is unsure, since its triples move it by 0.82 eV for this value.", "ωB97M-V": -0.81, "PBE0-D3(BJ)": -0.58, "r²SCAN-D4": -0.23, "B2GP-PLYP-D3(BJ)": -0.18, "CCSD(T)": -0.42}, {"member": "e⁻ + MoCl4(OEt) → MoCl4⁻ + OEt (X = OEt, ethoxo)", "note": "OEt keeps 1 imaginary mode, of up to 64i cm⁻¹, which pushing the atoms that way didn't remove.", "ωB97M-V": -0.76, "PBE0-D3(BJ)": -0.53, "r²SCAN-D4": -0.19, "B2GP-PLYP-D3(BJ)": -0.11}, {"member": "e⁻ + MoCl4(OiPr) → MoCl4⁻ + OiPr (X = OiPr, isopropoxo)", "ωB97M-V": -0.6, "PBE0-D3(BJ)": -0.37, "r²SCAN-D4": -0.04, "B2GP-PLYP-D3(BJ)": 0.06}, {"member": "e⁻ + MoCl4(OtBu) → MoCl4⁻ + OtBu (X = OtBu, tert-butoxo)", "ωB97M-V": -0.51, "PBE0-D3(BJ)": -0.3, "r²SCAN-D4": 0.0, "B2GP-PLYP-D3(BJ)": 0.16}], "agreement": {"margin": 0.05, "all methods": {"on_each_member's_sign": {"agree": 13, "disagree": 3}, "on_each_pair's_order": {"agree": 105, "disagree": 5, "too_close_to_tell": 10}}, "PBE0-D3(BJ) against ωB97M-V": {"on_each_member's_sign": {"agree": 16, "disagree": 0}, "on_each_pair's_order": {"agree": 109, "disagree": 1, "too_close_to_tell": 10}, "mean_difference": 0.303, "mean_absolute_difference_as_percent_of_the_mean_size": 24.8, "mean_absolute_difference_in_changes_between_members_as_percent_of_their_mean_size": 12.6}, "r²SCAN-D4 against ωB97M-V": {"on_each_member's_sign": {"agree": 13, "disagree": 1, "too_close_to_tell": 2}, "on_each_pair's_order": {"agree": 108, "disagree": 2, "too_close_to_tell": 10}, "mean_difference": 0.619, "mean_absolute_difference_as_percent_of_the_mean_size": 50.7, "mean_absolute_difference_in_changes_between_members_as_percent_of_their_mean_size": 21.4}, "B2GP-PLYP-D3(BJ) against ωB97M-V": {"on_each_member's_sign": {"agree": 13, "disagree": 2, "too_close_to_tell": 1}, "on_each_pair's_order": {"agree": 112, "disagree": 2, "too_close_to_tell": 6}, "mean_difference": 0.583, "mean_absolute_difference_as_percent_of_the_mean_size": 47.7, "mean_absolute_difference_in_changes_between_members_as_percent_of_their_mean_size": 20.7}, "CCSD(T) against ωB97M-V": {"on_each_member's_sign": {"agree": 10, "disagree": 0}, "on_each_pair's_order": {"agree": 44, "disagree": 0, "too_close_to_tell": 1}, "mean_difference": 0.29, "mean_absolute_difference_as_percent_of_the_mean_size": 20.7, "mean_absolute_difference_in_changes_between_members_as_percent_of_their_mean_size": 8.3}}}]}